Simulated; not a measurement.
{"formula": "La2Pd3AlSi4", "space_group": "P-4m2", "property": "Bader charges", "method": {"name": "r²SCAN, with Bader's analysis of the density", "program": "our DFT code", "known_error": "In our tests on over 100 crystals, our DFT code's and VASP's mean charges of an element differed by 0.01 e in the median, and by about 0.3 e at most, in perchlorates, where our DFT code's match a calculation with all the electrons."}, "notes": ["Sites are numbered by element in the order of the structure's list, and are given only where an element's atoms differ by 0.05 e or more.", "A Bader charge is not an oxidation state: in a salt it's usually smaller, and in an alloy it also counts how the atoms share the space.", "Our own script averages the atoms' charges, and gives any maximum of the density on a bond between two like atoms of a non-metal or metalloid to those atoms.", "Electrons between the atoms, as in an electride, count as an atom's unless the density has a maximum there."], "structure": {"cell": {"a": 4.23, "c": 10.333}, "sites": [["La", "2g", 0, 0.5, 0.2573], ["Pd", "1a", 0, 0, 0], ["Pd", "2g", 0, 0.5, 0.6186], ["Al", "1b", 0.5, 0.5, 0], ["Si", "1c", 0.5, 0.5, 0.5], ["Si", "1d", 0, 0, 0.5], ["Si", "2g", 0, 0.5, 0.859]], "relaxed_in": "r²SCAN", "starting_structure": "a calculated one from the Alexandria database"}, "values": {"mean_charges_e": {"La": 1.55, "Pd": -1.12, "Al": 1.62, "Si": -0.34}, "charges_of_unlike_sites_e": {"Pd1": -0.93, "Pd2": -1.21, "Si1": 0.32, "Si2": 0.33, "Si3": -1.01}, "mean_basin_volumes_Å3": {"La": 20.9, "Pd": 20.6, "Al": 8.8, "Si": 18.1}}, "ground_state": {"method": "r²SCAN", "program": "our DFT code", "energy_above_hull_meV_per_atom": 36, "magnetic_order": "none"}, "run_times": {"this_property": ["Our DFT code, r²SCAN single point with Bader charges (10 atoms, 486 k-points): 34 s on 4 vCPUs (AMD EPYC)."]}}